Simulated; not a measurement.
{"formula": "Ba2Pd6GaP", "space_group": "R-3m", "property": "plasma frequency and Fermi velocity", "method": {"name": "r²SCAN", "program": "The DFT code and BoltzTraP2 26.3.1", "known_error": "In our tests on 28 metals, its plasma frequencies missed the measured ones by 13% in the median and were mostly too high, most of all in the magnets Fe and FeSn, at 1.7 and 2.6 times the measured."}, "notes": ["BoltzTraP2 interpolated the bands from 5761 irreducible k-points. The sums over the Fermi surface are at 300 K, without spin–orbit coupling. The plasma frequency is Drude's, unscreened. All electrons are taken to have one mean free path λ, which isn't calculated. Correlations that make electrons heavier are left out."], "caution": "Some of these results are doubtful; see the notes after them.", "values": {"plasma_frequency_eV": 0.82, "rms_fermi_velocity_1e5_m_per_s": 2.25, "resistivity_times_mean_free_path_1e-16_ohm_m2": 199, "lowest_plasma_frequency_eV": 0.71, "highest_plasma_frequency_eV": 0.88, "resistivity_times_mean_free_path_along_best_axis_1e-16_ohm_m2": 181, "resistivity_times_mean_free_path_along_worst_axis_1e-16_ohm_m2": 249}, "structure": {"cell": {"a": 6.502, "c": 17.305}, "sites": [["Ba", "6c", 0, 0, 0.2835], ["Pd", "18h", 0.1409, 0.8591, 0.1134], ["Ga", "3a", 0, 0, 0], ["P", "3b", 0, 0, 0.5]], "relaxed_in": "r²SCAN", "starting_structure": "a calculated one from the Alexandria database"}, "ground_state": {"method": "r²SCAN", "program": "dft", "energy_above_hull_meV_per_atom": 3, "magnetic_order": "none"}, "notes_on_the_results": {"notes": ["The plasma frequency is 0.88 eV in the ab plane and 0.71 along c, with a root mean square of 0.82. On their own k-mesh, these sums have 0.11 states per eV and atom at the Fermi level.", "The resistivity times λ is 181 × 10⁻¹⁶ Ω m² in the ab plane and 249 along c, with a harmonic mean of 199.", "In this method it has few carriers, whose number rests on a slight overlap of the bands, so these figures are only rough.", "The remaining notes are on the crystal's structure and ground state.", "The ground state's bands, in r²SCAN, touch or overlap only slightly, and that functional can close a real gap."]}, "run_times": {"this_property": ["r²SCAN single point with band energies (10 atoms, 6×6×6 k-mesh, bands at 44 k-points): 22 s on 4 vCPUs (AMD EPYC).", "r²SCAN single point with band energies, 15 runs (10 atoms, 6×6×6 k-mesh): from 11 s (bands at 320 k-points) to 34 s (bands at 1,152 k-points) on 16 vCPUs (AMD EPYC), summing to 5.6 min.", "BoltzTraP2, band interpolation and Boltzmann transport, 5 runs (10 atoms, 4 bands): from 4 s (44 irreducible k-points) to 39 s (2,045 irreducible k-points) on 4 vCPUs (AMD EPYC), summing to 61 s.", "BoltzTraP2, band interpolation and Boltzmann transport (10 atoms, 4 bands, 5,761 irreducible k-points): 3.3 min on 32 vCPUs (AMD EPYC).", "Together these used 3.3 vCPU-hours."]}}